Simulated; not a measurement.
{"formula": "LaInGeS4", "space_group": "P2_1", "property": "point defect", "of": {"defect": "Zr on La's site"}, "method": {"name": "HSE06 supercell at one k-point, with the atoms held where r²SCAN+rVV10 left them after a search in PBEsol, and corrected for its size", "program": "VASP 6.6.1, with our DFT code for the band gap and the permittivities, and pydefect 0.10.1 for the correction"}, "notes": ["Charges from +1 to −1 were calculated, in a supercell of 56 atoms whose images lie 11.3 Å apart. There, at one mean-value k-point, away from Γ, VASP relaxed twelve defect structures with PBEsol, and then, with r²SCAN+rVV10, the best at each charge that the defect held. A relaxation stops, often at its first step in the second functional, once it is predicted to gain under 4 meV more in the first or 8 meV in the second, and that gain is counted. One that runs out of steps may have up to 50 meV left. The size correction (after Kumagai and Oba) uses a static permittivity of 15.1 to 19.4 by axis.", "VASP then ran HSE06 on four of the defect's structures and on the perfect cell, with the atoms held. Those are the states that were stable in r²SCAN or might become so, with any other spin that lay lowest in PBEsol but that neither of the two could hold, and the hybrid hasn't tested any other charge. The valence-band top is the perfect cell's highest level, moved by r²SCAN's step from its k-point to the true top, and the gap of 2.2 eV is HSE06's by our DFT code.", "Each charge's spin was chosen at a k-point that splits degenerate levels, and in PBEsol unless another came close there, so a higher one may be the true one. Only the nearest neighbours are listed, so longer bonds may be left out.", "The remaining notes are on the crystal's structure and ground state.", "The gap in r²SCAN+rVV10 is typically 20 to 30% too narrow, by our tests."], "caution": "Some of these results are doubtful; see the notes after them.", "structure": {"cell": {"a": 6.658, "b": 6.712, "c": 8.517, "beta": 107.42}, "sites": [["La", "2a", 0.2355, 0, 0.0554], ["In", "2a", 0.2801, 0.0933, 0.5676], ["Ge", "2a", 0.2111, 0.5316, 0.8064], ["S", "2a", 0.0244, 0.2744, 0.2364], ["S", "2a", 0.0147, 0.2599, 0.7778], ["S", "2a", 0.4046, 0.5675, 0.0688], ["S", "2a", 0.4103, 0.5181, 0.6423]], "relaxed_in": "r²SCAN+rVV10", "starting_structure": "a calculated one from the Open Quantum Materials Database"}, "values": {"host_band_gap_eV": 2.17, "stable_charges": [1, -1], "transition_levels": [{"charges": "+1/-1", "above_valence_band_eV": 1.33, "below_conduction_band_eV": 0.85}]}, "ground_state": {"method": "r²SCAN+rVV10", "program": "our DFT code", "energy_above_hull_meV_per_atom": 126, "magnetic_order": "none"}, "notes_on_the_results": {"notes": ["As the Fermi level rises through the gap, the defect's charge goes from +1 to −1. (+1/−1) lies 1.33 eV above the valence-band top and 0.85 eV below the conduction-band bottom. It takes more than one electron at once (negative U), and there the charge 0 lies 0.15 eV higher.", "Counting from the valence-band top, the study from r²SCAN+rVV10's energies, in the same gap, has (+1/−1) at 1.18 eV. Not all of that study's levels are settled.", "At a charge of +1, it has 7 S at 2.65 to 2.83 Å and 2 Ge at 3.39 to 3.42 Å, where La had 7 S at 2.93 to 3.10 Å and 2 Ge at 3.52 Å. At a charge of −1, it has 7 S at 2.42 to 2.94 Å and 2 Ge at 3.46 to 3.68 Å, where La had 7 S at 2.93 to 3.10 Å and 2 Ge at 3.52 Å, and one S atom has moved 1.1 Å off its site.", "Where Zr has a partly filled d or f shell, its levels are less sure, since its structures and spins come from semilocal functionals, and a hybrid too can misplace such a shell. Much of the conduction-band bottom lies on La, whose 4f levels r²SCAN+rVV10 misplaces, so the defect's levels are less sure than usual.", "The remaining notes are on the crystal's structure and ground state.", "The crystal's relaxation moved far from the starting structure."], "on_the_method": {"known_error": "Twenty donors' levels were 0.13 eV from measured ones on average, but the eight deeper than 0.1 eV were 0.3 off and the worst 1.2."}}, "run_times": {"this_property": ["Our DFT code, r²SCAN single point (14 atoms, 24 k-points): 12 s on 4 vCPUs (AMD EPYC).", "Our DFT code, r²SCAN single point (14 atoms, 120 k-points): 12 s on 16 vCPUs (AMD EPYC).", "Our DFT code, r²SCAN single point with band energies, 2 runs (14 atoms, 24 k-points): 17 s (bands at 74 k-points) and 19 s (bands at 85 k-points) on 16 vCPUs (AMD EPYC).", "Our DFT code, r²SCAN single point with band energies (14 atoms, 60 k-points, bands at 4 k-points): 20 s on 4 vCPUs (AMD EPYC).", "Our DFT code, HSE06 single point with band energies (14 atoms, 24 k-points, bands at 4 k-points): 2.7 min on 16 vCPUs (AMD EPYC).", "Our DFT code, r²SCAN DFPT Γ-point phonons, permittivity and Born charges with their ground state (14 atoms, 48 k-points, further k-points of its own for the field's response): 83 s on 16 vCPUs (AMD EPYC).", "pydefect, finite-size charge corrections, 19 runs: 2 to 5 s each on 4 vCPUs, summing to 47 s.", "Its runs, timed or not, include those on the perfect crystal, and the semilocal search for the defect's structures."]}}